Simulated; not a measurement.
{"formula": "MnSbTe4", "space_group": "C2/m", "property": "magnetic ground state among collinear orders", "method": {"name": "r²SCAN+rVV10", "program": "dft", "known_error": "On metals of V to Ni other than oxides and halides in our tests, it told rightly whether a magnet has a net moment or is an antiferromagnet in 82 of 96, made strong magnets' net moments 14% too large on average, and gave moments to 13 of 22 that have no magnetic order."}, "notes": ["The moments are spins alone, and a site's is that within a sphere whose radius is about 0.4 of its atom's shortest bond.", "A label such as Te1 counts that element's sites, in the structure's order.", "The values with spin–orbit coupling rest on a further run, with no atom moved and the spins started along c. All the others leave it out.", "The polarisation is averaged over about 0.1 eV.", "Moments that are too large can reverse the polarisation's sign, as they do in iron.", "In our tests, without rVV10, r²SCAN made most magnetic metals' net moments too large, a few by over half. A weak moment can be several times too large, and even a large one may not be real."], "caution": "Some of these results are doubtful; see the notes after them.", "structure": {"cell": {"a": 13.779, "b": 4.046, "c": 7.243, "beta": 120.49}, "sites": [["Mn", "2a", 0, 0, 0], ["Sb", "2d", 0, 0.5, 0.5], ["Te", "4i", 0.1412, 0, 0.8335], ["Te", "4i", 0.3699, 0, 0.7279]], "relaxed_in": "r²SCAN+rVV10", "starting_structure": "a calculated one from the Alexandria database"}, "values": {"magnetic_order": "ferromagnetic", "kind_of_order_is_decided_in_this_method": true, "net_moment_μB_per_formula_unit": 2.94, "magnetisation_T": 0.2, "site_moments_μB": {"Mn": 3.72, "Te1": -0.11, "Te2": -0.18}, "spin_polarisation_at_fermi_level_percent": 22, "with_spin_orbit": {"sizes_of_spin_moments_μB": {"Mn": 3.74, "Te": 0.13}, "net_spin_moment_μB_per_formula_unit": 3.04}, "without_it_on_the_same_k_points": {"sizes_of_spin_moments_μB": {"Mn": 3.72, "Te": 0.15}, "net_spin_moment_μB_per_formula_unit": 2.93}, "list_of_orders": [{"order": "parallel spins", "energy_meV_per_magnetic_atom": 0}, {"order": "spins opposed in none of the Mn–Mn pairs at 4.06 Å and 1/6 at 7.22 Å", "energy_meV_per_magnetic_atom": 20}, {"order": "spins opposed in none of the Mn–Mn pairs at 4.06 Å and 1/3 at 7.22 Å", "energy_meV_per_magnetic_atom": 48}, {"order": "spins opposed in none of the Mn–Mn pairs at 4.06 Å and all at 7.22 Å", "energy_meV_per_magnetic_atom": 71}, {"order": "spins opposed in all of the Mn–Mn pairs at 4.06 Å and 2/3 at 7.22 Å", "energy_meV_per_magnetic_atom": 89}]}, "ground_state": {"method": "r²SCAN+rVV10", "program": "dft", "energy_above_hull_meV_per_atom": 59}, "notes_on_the_results": {"notes": ["By their coarse meshes of k-points, the list's energies can be several meV off.", "This is the lowest state found from 11 collinear starts. The list's distances and energies, per Mn, are from rougher runs with fewer k-points, on the structure relaxed from parallel spins. With the two compared states relaxed and with the full k-points, the best other state of short period lies 43 meV per Mn higher. An order that turns over less often, as with two layers up and two down, lies closer to parallel spins, at +25 meV per Mn with the full k-points, but isn't counted as the best other state. The list leaves out further states, from +73 up."]}}